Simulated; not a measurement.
{"formula": "ZrPdAgAl", "space_group": "F-43m", "property": "optical response and colour of a metal", "method": {"name": "r²SCAN", "program": "dft", "known_error": "In our tests on 21 metals, its reflectance near 633 nm missed the measured one by 4 percentage points in the median, but by 19 to 28 in copper, TiN and AuAl₂, and in an earlier test by 38 in VN."}, "notes": ["The spectrum is that of independent particles, without local fields or spin–orbit coupling. The free electrons' damping isn't calculated, but taken as 0.1 eV. The transitions between bands are smeared by 0.1 eV, and their lifetimes, which would smooth peaks and dips, are left out.", "A reflectance is a flat surface's at normal incidence, and the colour is that of its mirror reflection in daylight. They and ε are means over polarisations. The film is free-standing and has that mean ε, and the sunlight is AM1.5G. The sphere is far smaller than the wavelength, and a value for a range is a mean over photon energy. The dip is the lowest clear local minimum from 390 to 750 nm, and its place is only rough.", "r²SCAN puts the filled d bands of Ag too high, so any transitions from them begin too low, in a true metal by some tenths of an eV.", "The lowest plasmon is taken as the first energy at which ε₁ rises through zero with an ε₂ under 2, or under 5 if that zero is sharp. The strongest peak of energy loss can lie far higher. Over 8 eV ε₁ often grazes zero, so the plasmon can be many eV wide, and another zero could have counted. Its energy hasn't been tested against measurement."], "values": {"unscreened_plasma_energy_of_free_electrons_eV": 3.88, "lowest_plasmon_eV": 13.45, "interband_onset_eV": 0.37, "reflectance_percent": {"450 nm": 36, "550 nm": 43, "633 nm": 44, "650 nm": 47}, "permittivity_at_633_nm": {"ε1": 1.1, "ε2": 13}, "dip_in_reflectance": {"wavelength_nm": 440, "reflectance_percent": 35}, "interband_ε2": {"0.5 eV": 13, "0.75 eV": 30, "1 eV": 34, "1.25 eV": 28, "1.5 eV": 22, "2 eV": 12, "3 eV": 10, "5 eV": 12}, "colour_CIELAB": {"L*": 71, "a*": -3, "b*": 7, "C*": 8}, "sunlight_absorbed_by_an_opaque_piece_percent": 49, "daylight_through_a_10_nm_film_percent": 33, "absorption_of_a_small_sphere_in_water_um2_per_um3": {"400 to 700 nm": 16, "700 to 1350 nm": 5.9}, "mean_interband_ε2_from_800_to_2500_nm": 28}, "structure": {"cell": {"a": 6.505}, "sites": [["Zr", "4a", 0, 0, 0], ["Pd", "4c", 0.25, 0.25, 0.25], ["Ag", "4d", 0.75, 0.75, 0.75], ["Al", "4b", 0.5, 0.5, 0.5]], "relaxed_in": "r²SCAN", "starting_structure": "a calculated one from the Alexandria database"}, "ground_state": {"method": "r²SCAN", "program": "dft", "energy_above_hull_meV_per_atom": 86, "magnetic_order": "none"}, "notes_on_the_results": {"notes": ["The mean ε₁ first rises through zero at 0.53 eV, but with an ε₂ of 28 that is too damped to count as a plasmon. The lowest zero that is sharp, or has little loss, is the plasmon at 13.45 eV.", "Up to 8 eV, the mean ε₂ of the transitions between bands has local peaks of 35 at 0.9 eV, 17 at 3.5 eV and 6.4 at 7.4 eV. It first reaches 1 at 0.37 eV. A clear window, in which it stays under 1 just above the plasmon, is looked for only where the plasmon lies under 5 eV.", "Between 0.5 and 5 eV, a small sphere of it in water absorbs with its most prominent peak at 2.60 eV, where its cross-section for each volume is 21 μm² per μm³ and ε is 2.2 + 10i. By 5 eV that cross-section has risen further, to 44. The sphere's plasmon needs ε₁ near −3.5 and a small ε₂."]}, "run_times": {"this_property": ["r²SCAN single point with independent-particle optics (4 atoms, 1,024 k-points, 59 bands, k·p interpolation between the k-points): 28 s on 4 vCPUs (AMD EPYC)."]}}